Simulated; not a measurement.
{"formula": "C6H6N6O3", "space_group": "P2_1/m", "property": "spin–orbit splittings at the band edges", "method": {"name": "r²SCAN with spin–orbit coupling", "program": "dft", "known_error": "In our tests on 11 semiconductors with no atom heavier than tellurium, r²SCAN's split-off energies were typically 5% under the measured ones (in Carrier and Wei, arXiv:cond-mat/0403409), while its gaps are usually too narrow, and its spin splittings have had only one test against measurement (Sakano et al., arXiv:1205.3005)."}, "notes": ["The bands, and so the gap, were made self-consistent with spin–orbit coupling, with no atom moved.", "The crystal has an inversion, which with time reversal keeps every level twofold, so no band's spins are split.", "Coordinates of k are in the reciprocal axes of the conventional cell.", "The remaining notes are on the crystal's structure and ground state.", "In a crystal of molecules, the gap in r²SCAN+rVV10 was typically 35 to 45% narrower than by G₀W₀ in our tests."], "caution": "The crystal's structure or ground state is in some doubt; see the notes after the results.", "values": {"r²SCAN_gap_without_the_coupling_eV": 2.42, "r²SCAN_gap_with_the_coupling_eV": 2.42, "valence_top_at": "zone-boundary point k = (0, 0, 0.5)", "conduction_bottom_at": "Γ", "valence_spin_splitting_meV": 0, "valence_spin_splitting_coefficient_α_eV_Å": 0, "conduction_spin_splitting_meV": 0, "conduction_spin_splitting_coefficient_α_eV_Å": 0}, "structure": {"cell": {"a": 6.769, "b": 5.92, "c": 10.765, "beta": 105.53}, "sites": [["C", "2e", 0.0469, 0.25, 0.2031], ["C", "2e", 0.1762, 0.25, 0.5462], ["C", "2e", 0.3571, 0.25, 0.6528], ["C", "2e", 0.5731, 0.25, 0.6485], ["C", "2e", 0.6599, 0.25, 0.066], ["C", "2e", 0.8845, 0.25, 0.0873], ["H", "2e", 0.5838, 0.25, 0.9633], ["H", "2e", 0.6764, 0.25, 0.7454], ["H", "4f", 0.3868, 0.6018, 0.8888], ["H", "4f", 0.3951, 0.6014, 0.4029], ["O", "2e", 0.0869, 0.25, 0.721], ["O", "2e", 0.1803, 0.25, 0.0483], ["O", "2e", 0.8464, 0.25, 0.3421], ["N", "2e", 0.0119, 0.25, 0.5899], ["N", "2e", 0.0244, 0.25, 0.3314], ["N", "2e", 0.1921, 0.25, 0.4221], ["N", "2e", 0.2251, 0.25, 0.1783], ["N", "2e", 0.3, 0.25, 0.7586], ["N", "2e", 0.9707, 0.25, 0.9924]], "relaxed_in": "r²SCAN+rVV10", "starting_structure": "a measured one from the Crystallography Open Database"}, "ground_state": {"method": "r²SCAN+rVV10", "program": "dft", "energy_above_hull_meV_per_atom": 592, "magnetic_order": "none"}, "notes_on_the_results": {"notes": ["Without the coupling, neither edge is a threefold level that lies clear of the other bands, so no split-off energy is given.", "The remaining notes are on the crystal's structure and ground state.", "Its volume ends 8% smaller than in the measured structure from which it began. The calculation leaves out thermal and zero-point expansion.", "Another structure of this formula, one from the Materials Project in space group Pnma, made of separate C₂H₂ON₂ molecules, lies 335 meV per atom below the crystal."]}, "run_times": {"this_property": ["r²SCAN single point (42 atoms, 24 k-points): 16 s on 4 vCPUs (AMD EPYC).", "r²SCAN single point (42 atoms, 100 k-points): 12 s on 16 vCPUs (AMD EPYC).", "r²SCAN single point with band energies, 2 runs (42 atoms, 24 k-points): 8 s (bands at 20 k-points) and 16 s (bands at 75 k-points) on 16 vCPUs (AMD EPYC).", "r²SCAN+SOC single point with band energies (42 atoms, 24 k-points, with a search for the band edges over many further k-points): 17 s on 16 vCPUs (AMD EPYC).", "Together these used 15 vCPU-minutes."]}}